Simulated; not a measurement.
{"step": "CH2CCHC* + O* → CHCCHC* + OH*", "face": "Ru(0001)", "about": "Part of a network of reactions for the thermal atomic layer deposition of Ru on itself. The slab was cut from the crystal at rev-vdW-DF2's lattice (a = 2.711, c = 4.276 Å), and is 6.4 Å thick, with its lowest 50% of atoms held. In rev-vdW-DF2's tests of this slab with Cl, CO and an adatom, a finer k-mesh than the energies' moved an energy of adsorption by up to 0.01 eV (0.5%), a wider cell (where the site was the same) by 0.01 eV (0.6%), and more held layers by 0.07 eV (3.3%), where the percentages are of those energies' mean size.", "method": "Plane-wave PAW DFT in our DFT code. rev-vdW-DF2 made the structures and vibrations, from starts that learned potentials proposed, and r²SCAN+rVV10, optB88-vdW and RPBE are single points on those structures. optB88-vdW is close kin to rev-vdW-DF2, so their agreement shows little, and RPBE has no dispersion, so it binds large fragments too weakly. A star marks what is adsorbed. Each fragment is alone in its cell on a clean face, where a film that grows is crowded and rough. Energies are electronic, with no zero-point energy unless they say so. The slab is Ru64, with its lowest 32 atoms held, in a cell of 1.02 nm² by 22.5 Å, with a dipole correction. Its k-mesh is 2×2 shifted for structures and 3×3 shifted for energies, which are extrapolated from a Gaussian smearing of 0.2 eV. Each energy had a search for lower electronic states. rev-vdW-DF2's also tested for a magnet, and the other methods have spin only where it found one. Wavenumbers are with the slab held still, so by the reduced mass the stretch of a bond to one of its atoms is too low, by up to about half where that atom is much the lighter. Reactants and products are each at their lowest found, and apart, from runs that aren't among those timed here. Atoms count as bonded within 1.22 times the sum of their covalent radii plus 0.1 Å, and hollows of different stacking aren't told apart.", "search": "The learned potential PET-MAD began 18 scans and 40 guesses with the bonds half made, and refined the lowest, which it also tried at 24 other places. Another learned potential climbed from 32 copies of the lowest tops. DFT tried 2 of the lowest paths, and a lower one may exist. Moves between sites and conformers are taken to be faster than the step. One calculator jumped between all these structures, which is the likely cause of any warning on its trajectory's energy.", "known_errors": ["Against 15 barriers of small molecules on Ru, Rh, Ir and NiAl, derived from measurements (three are those of functionals that match molecular beams, one of them RPBE), the mean absolute error was 0.41 eV (46% of the mean size) in rev-vdW-DF2, 0.50 (55%) in r²SCAN+rVV10, 0.35 (39%) in optB88-vdW and 0.16 (18%) in RPBE. On average rev-vdW-DF2 put the 7 from the gas 0.56 eV (77%) too low, the 5 splittings on the surface 0.29 eV (31%) too low and the 3 recombinations 0.28 eV (22%) too high. In rev-vdW-DF2, 29 differences between them of over 0.2 eV (0.87 on average) were 58% off, and 86% had the right sign. So rev-vdW-DF2 missed our pass mark (0.2 eV and 25%, with differences under 50% off and 85% right in sign). RPBE met it. Trends between faces are barely tested. No measured case had a halogen, a precursor or a large ligand, or was on Mo or a silicide.", "A random 162 steps were searched again on PET-MAD alone, about three times as hard and from another seed. In rev-vdW-DF2 its top was over 0.1 eV lower (about 14% of a typical barrier) in 24, and that much higher in 11. Only 10 of the lower ones were converged saddles that lead to the products, and those were at most 0.5 eV lower.", "As a test of the program alone, VASP made r²SCAN+rVV10 single points on the same structures for 1099 steps of smaller fragments without spin. Its barriers differed from our DFT code's by a mean 0.004 eV (0.6% of their mean size), and by at most 0.03."], "outcome": "The top is a saddle that was converged on DFT's forces, with a negative curvature along its mode. DFT relaxations from its two sides gave the structures before and after it. Those could stop at 0.05 eV/Å, so either may be a shelf and no true minimum.", "top_above_the_reactants_eV": {"rev-vdW-DF2": 1.54, "r²SCAN+rVV10": 1.6, "optB88-vdW": 1.64, "RPBE": 1.6, "range": "0.10 eV, 6% of their mean size (0.10 eV without RPBE)"}, "reaction_energy_eV": {"rev-vdW-DF2": 0.46, "r²SCAN+rVV10": 0.46, "optB88-vdW": 0.53, "RPBE": 0.48, "range": "0.07 eV, 15% of their mean size (0.07 eV without RPBE)", "signs": "agree"}, "rates": {"about": "By transition-state theory, at kT/h over the highest in free energy of the top and the two sides, with no tunnelling, diffusion or count of equivalent paths. Where two fragments meet, a constant is per site, and is to be multiplied by both coverages. The adsorbate's atoms vibrate harmonically on a rigid slab, with imaginary modes and those under 50 cm⁻¹ raised to that, which understates the entropy of what is loosely bound.", "°C": [200, 300, 400], "forward": {"rev-vdW-DF2_zero_point_change_to_the_top_eV": -0.16, "rev-vdW-DF2_prefactor_over_the_top_at_300_°C_per_s": "1.1e+13", "log10_rate_constant_per_s": {"rev-vdW-DF2": [-1.7, 0.9, 2.8], "r²SCAN+rVV10": [-2.4, 0.4, 2.3], "optB88-vdW": [-2.8, 0.0, 2.0], "RPBE": [-2.4, 0.4, 2.3], "range": [1.1, 0.9, 0.8], "range_without_RPBE": [1.1, 0.9, 0.8]}}, "backward": {"rev-vdW-DF2_zero_point_change_to_the_top_eV": -0.12, "rev-vdW-DF2_prefactor_over_the_top_at_300_°C_per_s": "3.4e+12", "log10_rate_constant_per_s": {"rev-vdW-DF2": [2.3, 4.1, 5.4], "r²SCAN+rVV10": [1.6, 3.5, 4.9], "optB88-vdW": [2.0, 3.8, 5.1], "RPBE": [1.9, 3.7, 5.0], "range": [0.7, 0.6, 0.5], "range_without_RPBE": [0.7, 0.6, 0.5]}}}, "in_rev-vdW-DF2": {"apart": {"CH2CCHC*": "C to 3 Ru; C to 1 Ru (×2); C to 2 Ru", "O*": "O to 3 Ru", "CHCCHC*": "C to 3 Ru; C to 1 Ru; C to 2 Ru (×2)", "OH*": "O to 3 Ru"}, "along_the_path": {"before": {"eV_against_the_top_on_the_structures_mesh": -1.36, "parting_C5–H7_Å": 1.1, "forming_H7–O8_Å": 2.4, "bonded": "C to 3 Ru; C to 1 Ru (×2); C to 2 Ru; O to 3 Ru"}, "top": {"eV_against_the_top_on_the_structures_mesh": 0.0, "parting_C5–H7_Å": 1.47, "forming_H7–O8_Å": 1.3, "bonded": "C to 3 Ru; C to 1 Ru; C to 2 Ru (×2); H to 1 Ru; O to 3 Ru"}, "after": {"eV_against_the_top_on_the_structures_mesh": -1.05, "parting_C5–H7_Å": 4.39, "forming_H7–O8_Å": 0.97, "bonded": "C to 3 Ru; C to 1 Ru; C to 2 Ru (×2); O to 3 Ru"}}, "at_the_top": {"bonds_to_the_slab_Å": {"C1–Ru(s)": [1.99, 2.0, 2.11], "C2–Ru(s)": [2.23], "C4–Ru(s)": [2.06, 2.18], "C5–Ru(s)": [2.14, 2.31], "H7–Ru(s)": [1.92], "O8–Ru(s)": [2.06, 2.1, 2.17]}, "own_bonds_Å": {"C1–C2": 1.44, "C2–H3": 1.1, "C2–C4": 1.41, "C4–C5": 1.41, "C5–H6": 1.1}, "bader_charge_e": -1.56, "bader_charges_e": {"C1": -0.49, "C2": -0.03, "H3": 0.08, "C4": -0.29, "C5": -0.36, "H6": 0.08, "H7": 0.38, "O8": -0.93}, "work_function_eV": {"clean": 5.3, "with_it": 4.79}, "d_band_centre_of_the_bonded_atoms_when_clean_eV": -1.46, "largest_move_of_a_slab_atom_Å": 0.16, "wavenumbers_cm-1": "1581i 223 248 283 308 319 385 424 437 472 482 536 625 712 815 936 987 1043 1122 1235 1346 1451 3032 3033", "structure_Å": "C1 0.00 0.00 1.26; C2 0.27 1.09 2.16; H3 -0.37 1.36 3.00; C4 1.35 1.89 1.72; C5 1.97 3.15 1.85; H6 2.66 3.42 2.66; H7 0.89 4.14 1.87; O8 -0.08 4.85 1.41; Ru(s) 1.44 -0.70 0.05; Ru(s) -0.04 1.73 0.05; Ru(s) -1.45 -0.68 0.08; Ru(s) 2.70 1.75 0.16; Ru(s) 1.42 4.11 0.02; Ru(s) -1.42 4.05 0.06; Ru(s) -0.01 6.47 0.06"}}, "run_times": ["a search for a fragment's poses with the learned potential PET-MAD (71 atoms): 142 s on 16 vCPUs (AMD EPYC).", "a search for a step's saddles with the learned potential PET-MAD (72 atoms): 898 s on 16 vCPUs (AMD EPYC).", "rev-vdW-DF2 search for a saddle and its ends in our DFT code, with the learned potential PET-MAD choosing the steps (72 atoms): 521 s on 16 vCPUs (AMD EPYC).", "rev-vdW-DF2 relaxation of a slab in our DFT code (64 atoms): 29 s on 16 vCPUs (AMD EPYC).", "rev-vdW-DF2 single point on a slab in our DFT code, with a search for lower electronic states, 3 runs (64 to 72 atoms): 16 to 310 s each on 16 vCPUs (AMD EPYC).", "r²SCAN+rVV10 single point on a slab in our DFT code, with a search for lower electronic states, 2 runs (64 to 72 atoms): 130 to 159 s each on 16 vCPUs (AMD EPYC).", "optB88-vdW single point on a slab in our DFT code, with a search for lower electronic states, 2 runs (64 to 72 atoms): 32 to 50 s each on 16 vCPUs (AMD EPYC).", "RPBE single point on a slab in our DFT code, with a search for lower electronic states, 2 runs (64 to 72 atoms): 24 to 35 s each on 16 vCPUs (AMD EPYC).", "searches for saddles and their ends with a learned potential, and not DFT (72 atoms): 9 s on one shared H100.", "rev-vdW-DF2 force constants of an adsorbate by finite differences in our DFT code, 2 runs (72 atoms): 276 to 277 s each on 16 vCPUs (AMD EPYC)."]}